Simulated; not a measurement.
{"step": "TiHI3* → TiI3* + H*", "face": "γ-TiAl(110)", "about": "Part of a network of reactions for the thermal atomic layer deposition of TiAl on itself. The slab was cut from the crystal at rev-vdW-DF2's lattice (a = 2.808, c = 4.064 Å), and is 8.4 Å thick, with its lowest 57% of atoms held and Al outermost. Its indices are those of the usual four-atom cell, whose a is √2 times that one. In rev-vdW-DF2 it had the lowest surface energy, by only 1 to 3%, of 8 endings of 5 low-index faces that aren't polar, each in its smallest cell, at chemical potentials midway between those of the film's equilibria with its two neighbouring solids. In rev-vdW-DF2's tests of this slab with Cl, CO and an adatom, a finer k-mesh than the energies' moved an energy of adsorption by up to 0.02 eV (1.3%), a wider cell (where the site was the same) by 0.02 eV (1.4%), and more held layers by 0.09 eV (6.0%), where the percentages are of those energies' mean size. The film is taken to be this form of the crystal, though it may grow in another, or be amorphous. The clean slab has no moment in rev-vdW-DF2, but r²SCAN+rVV10 has a magnetic state that is 5 meV an atom lower, which isn't used.", "method": "Plane-wave PAW DFT in our DFT code. rev-vdW-DF2 made the structures and vibrations, from starts that learned potentials proposed, and r²SCAN+rVV10, optB88-vdW and RPBE are single points on those structures. optB88-vdW is close kin to rev-vdW-DF2, so their agreement shows little, and RPBE has no dispersion, so it binds large fragments too weakly. A star marks what is adsorbed. Each fragment is alone in its cell on a clean face, where a film that grows is crowded and rough. Energies are electronic, with no zero-point energy unless they say so. The slab is Al48Ti36, with its lowest 48 atoms held, in a cell of 1.37 nm² by 25 Å, with a dipole correction. Its k-mesh is 2×2 shifted for structures and 3×3 for energies, which are extrapolated from a Gaussian smearing of 0.2 eV. Each energy had a search for lower electronic states. rev-vdW-DF2's also tested for a magnet, and the other methods have spin only where it found one. Wavenumbers are with the slab held still, so by the reduced mass the stretch of a bond to one of its atoms is too low, by up to about half where that atom is much the lighter. Reactants and products are each at their lowest found, and apart, from runs that aren't among those timed here. Atoms count as bonded within 1.22 times the sum of their covalent radii plus 0.1 Å, and hollows of different stacking aren't told apart.", "search": "The learned potential PET-MAD began 18 scans and 40 guesses with the bonds half made, and refined the lowest, which it also tried at 24 other places. Another learned potential climbed from 32 copies of the lowest tops. DFT tried 2 of the lowest paths, and a lower one may exist. Moves between sites and conformers are taken to be faster than the step. One calculator jumped between all these structures, which is the likely cause of any warning on its trajectory's energy.", "known_errors": ["Against 15 barriers of small molecules on Ru, Rh, Ir and NiAl, derived from measurements (three are those of functionals that match molecular beams, one of them RPBE), the mean absolute error was 0.41 eV (46% of the mean size) in rev-vdW-DF2, 0.50 (55%) in r²SCAN+rVV10, 0.35 (39%) in optB88-vdW and 0.16 (18%) in RPBE. On average rev-vdW-DF2 put the 7 from the gas 0.56 eV (77%) too low, the 5 splittings on the surface 0.29 eV (31%) too low and the 3 recombinations 0.28 eV (22%) too high. In rev-vdW-DF2, 29 differences between them of over 0.2 eV (0.87 on average) were 58% off, and 86% had the right sign. So rev-vdW-DF2 missed our pass mark (0.2 eV and 25%, with differences under 50% off and 85% right in sign). RPBE met it. Trends between faces are barely tested. No measured case had a halogen, a precursor or a large ligand, or was on Mo or a silicide.", "In all 26 whole reactions that were checked against tabulated enthalpies (of metal halides, carbonyls and RuO₄), all four methods put the way from the gaseous precursor to the film too far uphill, by a mean 1.6 to 1.9 eV a molecule (47% to 57% of the mean size). Their spread doesn't show this error, and how it's shared among the steps is unknown.", "A random 162 steps were searched again on PET-MAD alone, about three times as hard and from another seed. In rev-vdW-DF2 its top was over 0.1 eV lower (about 14% of a typical barrier) in 24, and that much higher in 11. Only 10 of the lower ones were converged saddles that lead to the products, and those were at most 0.5 eV lower.", "As a test of the program alone, VASP made r²SCAN+rVV10 single points on the same structures for 1099 steps of smaller fragments without spin. Its barriers differed from our DFT code's by a mean 0.004 eV (0.6% of their mean size), and by at most 0.03."], "outcome": "The top is a saddle that was converged on DFT's forces, with a negative curvature along its mode. DFT relaxations from its two sides gave the structures before and after it. Those could stop at 0.05 eV/Å, so either may be a shelf and no true minimum.", "top_above_the_reactants_eV": {"rev-vdW-DF2": 0.3, "r²SCAN+rVV10": 0.34, "optB88-vdW": 0.32, "RPBE": 0.25, "range": "0.09 eV, 30% of their mean size (0.04 eV without RPBE)"}, "reaction_energy_eV": {"rev-vdW-DF2": -0.09, "r²SCAN+rVV10": -0.09, "optB88-vdW": -0.05, "RPBE": -0.04, "range": "0.05 eV, of values near zero (0.04 eV without RPBE)", "signs": "agree"}, "rates": {"about": "By transition-state theory, at kT/h over the highest in free energy of the top and the two sides, with no tunnelling, diffusion or count of equivalent paths. Where two fragments meet, a constant is per site, and is to be multiplied by both coverages. The adsorbate's atoms vibrate harmonically on a rigid slab, with imaginary modes and those under 50 cm⁻¹ raised to that, which understates the entropy of what is loosely bound.", "°C": [200, 300, 400], "forward": {"rev-vdW-DF2_zero_point_change_to_the_top_eV": -0.04, "rev-vdW-DF2_prefactor_over_the_top_at_300_°C_per_s": "4.8e+12", "log10_rate_constant_per_s": {"rev-vdW-DF2": [9.8, 10.3, 10.7], "r²SCAN+rVV10": [9.5, 10.0, 10.5], "optB88-vdW": [9.7, 10.2, 10.6], "RPBE": [10.3, 10.8, 11.1], "range": [0.8, 0.8, 0.6], "range_without_RPBE": [0.3, 0.3, 0.2]}}, "backward": {"rev-vdW-DF2_zero_point_change_to_the_top_eV": -0.01, "rev-vdW-DF2_prefactor_over_the_top_at_300_°C_per_s": "2.4e+12", "log10_rate_constant_per_s": {"rev-vdW-DF2": [8.3, 9.0, 9.5], "r²SCAN+rVV10": [8.0, 8.8, 9.3], "optB88-vdW": [8.6, 9.3, 9.8], "RPBE": [9.4, 10.0, 10.3], "range": [1.4, 1.2, 1.0], "range_without_RPBE": [0.6, 0.5, 0.5]}}}, "in_rev-vdW-DF2": {"apart": {"TiHI3*": "Ti to 4 Al and 1 Ti; H to 1 Al; I to 1 Al (×3)", "TiI3*": "Ti to 4 Al and 1 Ti; I to 1 Al (×3)", "H*": "H to 1 Al and 2 Ti"}, "along_the_path": {"before": {"eV_against_the_top_on_the_structures_mesh": -0.16, "parting_Ti1–H2_Å": 2.02, "bonded": "Ti to 4 Al and 1 Ti; H to 1 Al and 2 Ti; I to 1 Al (×3)"}, "top": {"eV_against_the_top_on_the_structures_mesh": 0.0, "parting_Ti1–H2_Å": 2.97, "bonded": "Ti to 2 Al and 2 Ti; H to 1 Al and 2 Ti; I to 1 Al (×3)"}, "after": {"eV_against_the_top_on_the_structures_mesh": -0.41, "parting_Ti1–H2_Å": 4.32, "bonded": "Ti to 4 Al and 1 Ti; H to 1 Al and 2 Ti; I to 1 Al (×3)"}}, "at_the_top": {"bonds_to_the_slab_Å": {"Ti1–Al(s)": [2.62, 2.8], "Ti1–Ti(s)": [2.96, 3.24], "H2–Ti(s)": [1.89, 1.91], "H2–Al(s)": [1.94], "I3–Al(s)": [2.82], "I4–Al(s)": [2.84], "I5–Al(s)": [2.84]}, "own_bonds_Å": {"Ti1–I3": 2.77, "Ti1–I4": 2.77, "Ti1–I5": 2.85}, "bader_charge_e": -1.64, "bader_charges_e": {"Ti1": 1.07, "H2": -0.84, "I3": -0.62, "I4": -0.62, "I5": -0.63}, "work_function_eV": {"clean": 4.29, "with_it": 4.64}, "d_band_centre_of_the_bonded_atoms_when_clean_eV": 1.13, "moment_of_the_cell_μB": 0.6, "largest_move_of_a_slab_atom_Å": 0.23, "wavenumbers_cm-1": "18i 19 30 37 52 68 70 81 92 162 184 228 466 1020 1242", "structure_Å": "Ti1 0.00 0.00 1.52; H2 0.42 -2.51 -0.01; I3 -1.10 -2.17 2.85; I4 2.35 0.28 2.95; I5 -1.34 2.17 2.78; Ti(s) 0.25 1.65 -1.26; Ti(s) 0.28 -1.07 -1.23; Al(s) 2.40 0.32 0.11; Al(s) -2.01 0.31 -0.12; Ti(s) 0.22 -3.87 -1.34; Al(s) 2.36 -2.50 0.02; Al(s) -1.88 -2.42 0.15; Al(s) -1.82 3.07 0.13"}}, "doubts": ["Some of these results are doubtful; see the notes after them."], "notes_on_the_results": {"doubts": ["The top has a moment, but r²SCAN+rVV10 would make the whole slab a magnet. So that method ran without spin, and its energy includes rev-vdW-DF2's change with spin, of -0.02 eV."]}, "run_times": ["a search for a fragment's poses with the learned potential PET-MAD (89 atoms): 659 s on 16 vCPUs (Intel Xeon).", "a search for a step's saddles with the learned potential PET-MAD (89 atoms): 805 s on 16 vCPUs (AMD EPYC).", "rev-vdW-DF2 search for a saddle and its ends in our DFT code, with the learned potential PET-MAD choosing the steps (89 atoms): 1,605 s on 16 vCPUs (AMD EPYC).", "rev-vdW-DF2 relaxation of a slab in our DFT code (84 atoms): 24 s on 16 vCPUs (AMD EPYC).", "rev-vdW-DF2 single point on a slab in our DFT code, with a search for lower electronic states, 4 runs (84 to 89 atoms): 22 to 1,863 s each on 16 vCPUs (AMD EPYC, Intel Xeon).", "r²SCAN+rVV10 single point on a slab in our DFT code, with a search for lower electronic states, 2 runs (84 to 89 atoms): 85 to 136 s each on 16 vCPUs (AMD EPYC).", "optB88-vdW single point on a slab in our DFT code, with a search for lower electronic states, 2 runs (84 to 89 atoms): 35 to 451 s each on 16 vCPUs (AMD EPYC, Intel Xeon).", "RPBE single point on a slab in our DFT code, with a search for lower electronic states, 2 runs (84 to 89 atoms): 26 to 615 s each on 16 vCPUs (AMD EPYC).", "searches for saddles and their ends with a learned potential, and not DFT (89 atoms): 17 s on one shared H100.", "rev-vdW-DF2 force constants of an adsorbate by finite differences in our DFT code (89 atoms): 4,471 s on 16 vCPUs (Intel Xeon)."]}